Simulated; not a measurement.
{"formula": "Zr6Sb2P", "space_group": "P-62m", "property": "relaxed structure and formation energy", "method": {"name": "r²SCAN", "program": "dft", "known_error": "On compounds other than oxides and halides in our tests, it missed measured formation enthalpies by 0.06 eV per atom and volumes by 1.6% on average. Its competing phases and elements may have used one too. Put on one zero, their energies agreed within 0.13 meV per atom in nine of ten, but about one magnetic run in fifty ended in another state."}, "notes": ["A learned potential took the relaxation's first steps, and DFT finished it. No distortion of lower symmetry was looked for, except any that an order of spins or orbitals brings, so the crystal may be unstable against one.", "The values with spin–orbit coupling rest on a further run, with no atom moved. All the others leave it out.", "The hull is built from a list of measured and predicted phases of these elements, in the same method. Most of those were relaxed by a learned potential and then loosely by DFT, which in a few left the potential's cell as it was.", "In our tests the cohesive energies of 22 transition metals missed by 0.4 eV per atom on average, and a compound carries its elements' errors in proportion.", "The states at the Fermi level are averaged over about 0.1 eV.", "A label such as Zr1 counts that element's sites, in the structure's order.", "Our list of phases has no other structure of this formula, so none was compared."], "structure": {"cell": {"a": 7.575, "c": 3.859}, "sites": [["Zr", "3f", 0.2413, 0, 0], ["Zr", "3g", 0.6124, 0, 0.5], ["Sb", "2c", "1/3", "2/3", 0], ["P", "1b", 0, 0, 0.5]], "relaxed_in": "r²SCAN", "before_relaxation": {"source": "a guess, made by putting other elements into another crystal's structure, and relaxing or resizing it with learned potentials", "space_group": "P-62m", "cell": {"a": 7.609, "c": 3.845}, "sites": [["Zr", "3f", 0.2408, 0, 0], ["Zr", "3g", 0.6166, 0, 0.5], ["Sb", "2c", "1/3", "2/3", 0], ["P", "1b", 0, 0, 0.5]]}}, "values": {"formation_energy_eV_per_atom": -0.907, "energy_above_hull_meV_per_atom": 1, "cohesive_energy_eV_per_atom": 5.64, "band_gap_eV": 0.0, "states_at_fermi_level_per_eV_per_atom": 0.88, "unenhanced_sommerfeld_coefficient_mJ_per_K2_per_mol_of_atoms": 2.07, "density_g_per_cm3": 7.12, "volume_Å3_per_atom": 21.31, "magnetic_order": "none", "formation_energy_with_spin_orbit_eV_per_atom": -0.907, "band_gap_with_spin_orbit_eV": 0.0, "states_at_fermi_level_with_spin_orbit_per_eV_per_atom": 0.89, "dimensions_of_bonding": 3, "is_polar": false, "nearest_neighbours_Å": {"Zr–P": 2.66, "Zr–Sb": 2.94}, "neighbours": {"Zr1": "2 P at 2.66 Å (93° apart), 2 Sb at 2.94 Å and 8 Zr (2 at 3.17, 4 at 3.21 and 2 at 3.41 Å)", "Zr2": "1 P at 2.94 Å, 4 Sb at 3.04 Å and 6 Zr (4 at 3.21 and 2 at 3.41 Å)", "Sb": "9 Zr (3 at 2.94 and 6 at 3.04 Å)", "P": "9 Zr (6 at 2.66 and 3 at 2.94 Å) [PZr₉ tricapped trigonal prism]"}, "shortest_distances_of_other_pairs_Å": {"Sb–Sb": 3.86}, "lowest_mixture_of_other_formulas": [{"formula": "Zr2Sb", "space_group": "I4/mmm", "share_of_atoms": 0.556, "formation_energy_eV_per_atom": -0.745, "structure_is_from": "the Materials Project"}, {"formula": "Zr5SbP2", "space_group": "I4/mcm", "share_of_atoms": 0.296, "formation_energy_eV_per_atom": -1.194, "structure_is_by_analogy": true}, {"formula": "Zr3P", "space_group": "P4_2/n", "share_of_atoms": 0.148, "formation_energy_eV_per_atom": -0.944, "structure_is_from": "the Materials Project"}], "energy_above_that_mixture_meV_per_atom": 1}, "notes_on_the_results": {"notes": ["The formation energy is relative to ω-Zr (lower in r²SCAN than its usual form), rhombohedral Sb and black P (measured enthalpies usually start from red P or else from white P, which lies higher).", "The relaxed crystal is itself among the listed phases, one built by analogy with a form of Zr₆Bi₂P.", "No lower state came from starting with parallel or opposed spins."]}, "run_times": {"relaxation_and_ground_state": ["The learned potential PET-MAD, first guess at the structure, which DFT may not use (9 atoms): 27 s on 4 vCPUs (AMD EPYC).", "r²SCAN single point, 11 runs (9 atoms): from 11 s (225 k-points, light settings) to 46 s (225 k-points, spin-polarised, light settings) on 4 vCPUs (AMD EPYC), summing to 4.4 min.", "r²SCAN single point, 2 runs (18 atoms, spin-polarised, light settings): 13 s (5×5×5 k-mesh) and 33 s (162 k-points) on 16 vCPUs (AMD EPYC).", "r²SCAN relaxation (9 atoms, 250 k-points, 6 steps): 31 s on 4 vCPUs (AMD EPYC).", "r²SCAN single point with band energies (9 atoms, 270 k-points, bands at 128 k-points): 14 s on 16 vCPUs (AMD EPYC).", "r²SCAN single point with density of states (9 atoms, 128 k-points, 1,024-point k-mesh for the density of states): 23 s on 4 vCPUs (AMD EPYC).", "r²SCAN+SOC single point with density of states (9 atoms, 128 k-points, 1,024-point k-mesh for the density of states): 31 s on 16 vCPUs (AMD EPYC).", "Together these used 47 vCPU-minutes."]}}